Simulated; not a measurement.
{"formula": "PbO", "space_group": "Pbcm", "property": "point defect", "of": {"defect": "N on O's site"}, "method": {"name": "r²SCAN+rVV10 supercell at one k-point, searched from several starting structures in PBEsol, relaxed in VASP, given its energies by single points in our DFT code, corrected for its size, and set against HSE06's band edges", "program": "VASP 6.6.1 for the supercells' structures, with our DFT code for their energies, our DFT code for the band edges and the permittivity, and pydefect 0.10.1 for the correction", "known_error": "Twenty-four acceptors' levels were 0.26 eV from measured ones on average, and mostly too deep; formation energies were 0.5 eV off for Schottky and Frenkel pairs, nearly all in halides, and a like calculation of neutral oxygen vacancies was 0.8 eV off. All those tests but the oxygen vacancies' had VASP's energies for the supercells, and not our DFT code's. The cells weren't relaxed again in our DFT code, which would usually change the energies only slightly. A capture's relaxation and emission peak are more sensitive to that."}, "notes": ["Charges from +3 to −1 were calculated, in a supercell of 64 atoms whose images lie 11.1 Å apart. There, at one mean-value k-point, away from Γ, VASP relaxed 19 defect structures with PBEsol, and then, with r²SCAN+rVV10, the best at each charge that the defect held. A relaxation stops, often at its first step in the second functional, once it is predicted to gain under 4 meV more in the first or 8 meV in the second, and that gain is counted. One that runs out of steps may have up to 50 meV left. The size correction (after Kumagai and Oba) uses a static permittivity of 9 to over 200 by axis.", "N₂ and O₂ are taken as no richer than at 1000 K and 1 bar, and all else is at 0 K.", "The remaining notes are on the crystal's structure and ground state.", "The crystal's relaxation began in space group Pca2_1 with 8 atoms in the primitive cell, and ended within 0.03 Å of the higher symmetry of space group Pbcm.", "The gap in r²SCAN+rVV10 is typically 20 to 30% too narrow, by our tests.", "With spin–orbit coupling a gap in r²SCAN+rVV10 is usually too narrow, so it needn't be nearer the real one than the gap without."], "caution": "Some of these results are doubtful; see the notes after them.", "values": {"host_band_gap_eV": 2.96, "stable_charges": null, "transition_levels": [{"charges": "+3/+1", "above_valence_band_eV": null, "below_conduction_band_eV": null}, {"charges": "+1/0", "above_valence_band_eV": null, "below_conduction_band_eV": null}, {"charges": "0/-1", "above_valence_band_eV": null, "below_conduction_band_eV": null}], "formation_energy_with_fermi_level_at_valence_band_top_eV": {"+3": null, "+2": null, "+1": null, "0": 3.23, "-1": 4.34}, "formation_energy_with_fermi_level_in_mid_gap_eV": null, "growth_for_these_energies": {"favours_the_defect": "most", "chemical_potentials_from_elements_at_0_K_eV": {"N": -1.03, "O": -2.53}, "in_equilibrium_with": ["N₂ gas at 1000 K and 1 bar", "elemental Pb"]}, "unpaired_electrons": {"+3": null, "+1": 0, "0": 1, "-1": 0}, "capture_of_a_carrier": {"charge_before": 0, "captures": "electron", "zero_phonon_line_eV": 1.84, "relaxation_energy_eV": 0.43, "mean_phonon_energy_meV": 35, "huang_rhys_factor": null, "classical_barrier_to_nonradiative_capture_eV": null, "emission_peak_if_radiative_eV": 1.41, "emission_width_at_300_K_eV": 0.38}}, "structure": {"cell": {"a": 5.93, "b": 5.508, "c": 4.706}, "sites": [["Pb", "4d", 0.2298, 0.0109, 0.25], ["O", "4d", 0.1329, 0.407, 0.25]], "relaxed_in": "r²SCAN+rVV10", "starting_structure": "a calculated one from the Materials Project"}, "ground_state": {"method": "r²SCAN+rVV10", "program": "our DFT code", "energy_above_hull_meV_per_atom": 0, "magnetic_order": "none"}, "notes_on_the_results": {"notes": ["Aligned by the mean electrostatic potential, HSE06's valence-band top lies 0.39 eV below r²SCAN+rVV10's, and its conduction-band bottom 0.15 eV above r²SCAN+rVV10's, whose gap is 2.42 eV with the supercell's settings. These values leave out spin–orbit coupling, which narrows the ground state's gap by 0.12 eV. Unless it is said below, a deep level stays put while those edges move, so its depth changes by that edge's shift.", "The formation energies and levels are from single points in our DFT code with r²SCAN+rVV10, at the same k-point, on the structures that VASP relaxed: the perfect cell's and the defect's at charges of +3, +2, +1, 0 and −1. The elements' energies are our DFT code's too, as the chemical potentials are. The structures, the spins, the orbitals that decide which states count and the relaxation that follows a capture are VASP's. So are r²SCAN's own gap and band edges above.", "At a charge of −1, it has 4 Pb at 2.24 to 2.36 Å, where O had 4 Pb at 2.23 to 2.46 Å. At a charge of 0, with one unpaired electron and 60% of the atoms' spin on one N, it has 4 Pb at 2.26 to 2.42 Å, where O had 4 Pb at 2.23 to 2.46 Å. At a charge of +3, with two unpaired electrons and 84% of the atoms' spin on one N and one O, it has 1 O at 1.26 Å and 1 Pb at 2.57 Å, where O had 4 Pb at 2.23 to 2.46 Å (of which 3 Pb are now 2.51 to 3.74 Å away), and lies 1.3 Å off the site, and 2 Pb atoms have moved 0.7 Å away from the defect's site.", "At a charge of +1 it or the atoms near it can rearrange, but the best such structure that was found misses being stable by 0.10 eV where it comes nearest: it has 1 O at 1.52 Å and 3 Pb at 2.24 to 2.37 Å, where O had 4 Pb at 2.23 to 2.46 Å (of which 1 Pb is now 3.30 Å away), and lies 0.8 Å off the site.", "At a charge of 0 the defect can capture an electron from the conduction-band bottom, which frees 1.84 eV. The atoms then move, by 2.9 amu^½ Å in mass-weighted distance, and give 0.43 eV to phonons, so the emission peaks at 1.41 eV. Of that relaxation, 0.22 eV is the correction for the cell's size, mostly for the ions' polarisation beyond it. The motion and its forces are only those within the cell. By the forces that set off that motion, the phonons' mean energy is 35 meV. That makes the band 0.29 eV wide at half its height in the cold, and 0.38 eV at 300 K. The classical barrier to capture and the Huang–Rhys factor are too sensitive to the small forces that were left on the initial structure to be given. Any error in HSE06's gap passes into these energies. Stiff modes rule the phonons' mean energy, so a Huang–Rhys factor made from it would be a lower bound. In our tests in GaN, this method's emission peaks were 0.15 to 0.9 eV too low.", "The closed shell at a charge of +1 came out unstable beside a stable open one, from whose structure it wasn't started. So a lower form or spin of it may have been missed, and its energy and levels aren't settled. That charge may be the lowest in mid-gap, so the energy there isn't settled.", "These numbers aren't settled, and are only for information. With the Fermi level at the valence-band top, the formation energy came out at 2.26 eV at a charge of +1.", "No charge more positive than +3 was calculated, though it may reach one, so a level may be missing, and the formation energy too high. Each charge's spin was chosen at a k-point that splits degenerate levels, and in PBEsol unless another came close there, so a higher one may be the true one. Only the nearest neighbours are listed, so longer bonds may be left out. In such a compound of Pb, HSE06's gap may be too wide as well as too narrow, and the levels' depths err with it. The edges' error also passes into the formation energies of charged states, and of those with a shallow or localised carrier.", "With two or more holes, this defect may have a lower structure than the search found, since the atoms around it can then bond or move in more ways than were tried. So the values that this is likeliest to change aren't given, and the others are for the structures that were found."]}, "run_times": {"this_property": ["Our DFT code, r²SCAN single point, 2 runs (8 atoms): 5 s (72 k-points) and 8 s (240 k-points) on 4 vCPUs (AMD EPYC 9R45).", "Our DFT code, r²SCAN single point with band energies, 4 runs (8 atoms): from 6 s (72 k-points, bands at 15 k-points) to 11 s (72 k-points, bands at 91 k-points) on 4 vCPUs, summing to 37 s.", "Our DFT code, r²SCAN single point with band energies (8 atoms, 72 k-points, bands at 49 k-points): 4 s on 16 vCPUs (AMD EPYC).", "Our DFT code, HSE06 single point with band energies (8 atoms, 64 k-points, bands at 5 k-points): 53 s on 16 vCPUs (AMD EPYC).", "Our DFT code, r²SCAN DFPT Γ-point phonons, permittivity and Born charges with their ground state (8 atoms, 96 k-points, further k-points of its own for the field's response): 1.8 min on 4 vCPUs (Intel Xeon Platinum 8375C).", "Our DFT code, r²SCAN DFPT Γ-point phonons with their ground state (8 atoms, 384 k-points): 72 s on 4 vCPUs (AMD EPYC 9R45).", "pydefect, finite-size charge corrections, 23 runs: 2 to 4 s each on 4 vCPUs, summing to 64 s.", "Our DFT code, r²SCAN+rVV10 single point, 6 runs (64 atoms, 1 k-point): from 26 s (charged cell) to 56 s (spin-polarised, charged cell) on 4 vCPUs (Intel Xeon), summing to 4.0 min.", "Our DFT code, r²SCAN+rVV10 single point with band energies (8 atoms, 108 k-points, bands at 4 k-points): 8 s on 4 vCPUs (Intel Xeon).", "Its runs, timed or not, include those on the perfect crystal, and any on an element, but not those behind its hull of competing phases."]}}